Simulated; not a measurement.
{"formula": "C10H12Br4N2Pb", "space_group": "C2/m", "property": "effective masses", "method": {"name": "r²SCAN+rVV10 without spin–orbit coupling or phonons, as the bare bands' conductivity masses, averaged over each edge's carriers at 300 K", "program": "The DFT code and BoltzTraP2 26.3.1"}, "notes": ["A carrier's mass is the harmonic mean over directions.", "The distance to the next band is the least at one k-point, among the states within 0.1 eV of the edge.", "A density-of-states mass gives the effective density of states at 300 K, and can lie under the conductivity mass where a band isn't parabolic.", "Spin–orbit coupling on its heavy atoms can change the masses markedly.", "Values are capped at 50 mₑ. A heavier mass is only rough, and the interpolation's noise can make it far too light.", "Coordinates of k are in the reciprocal axes of the conventional cell."], "caution": "Some of these results are doubtful; see the notes after them.", "values": {"electron_mass_mₑ": 6.9, "electron_masses_by_direction_mₑ": {"at 4° from the normal to the ab plane": 4.0, "along b": 8.9, "at 4° from a": 14}, "electron_density_of_states_mass_mₑ": 6.2, "effective_density_of_conduction_states_at_300_K_per_cm3": 3.8e+20, "conduction_bottom_at": "zone-boundary point k = (0, 1, 0.5)", "distance_to_the_next_conduction_band_eV": 0.0, "hole_mass_mₑ": 0.67, "hole_masses_by_direction_mₑ": {"along c": 0.22, "normal to the bc plane": "over 50", "along b": "over 50"}, "hole_density_of_states_mass_mₑ": 4.7, "effective_density_of_valence_states_at_300_K_per_cm3": 2.5e+20, "valence_top_at": "zone-boundary point k = (0, 1, 0.5)", "distance_to_the_next_valence_band_eV": 0.0}, "structure": {"cell": {"a": 9.33, "b": 27.819, "c": 6.011, "beta": 102.79}, "sites": [["N", "8j", 0.0896, 0.1531, 0.3546], ["H", "8j", 0.0021, 0.0443, 0.26], ["H", "8j", 0.0737, 0.316, 0.3543], ["H", "8j", 0.1644, 0.0457, 0.4781], ["H", "8j", 0.1564, 0.2395, 0.2111], ["H", "8j", 0.1566, 0.153, 0.2351], ["H", "8j", 0.164, 0.0729, 0.2112], ["Pb", "4g", 0, 0.4212, 0], ["C", "8j", 0.0428, 0.282, 0.4172], ["C", "8j", 0.0479, 0.1112, 0.4222], ["C", "8j", 0.0459, 0.1965, 0.4206], ["C", "8j", 0.0886, 0.2398, 0.3362], ["C", "8j", 0.098, 0.0662, 0.3362], ["Br", "4h", 0, 0.4145, 0.5], ["Br", "4i", 0.2668, 0, 0.9093], ["Br", "8j", 0.2346, 0.3444, 0.0455]], "relaxed_in": "r²SCAN+rVV10", "starting_structure": "a measured one from the Crystallography Open Database"}, "ground_state": {"method": "r²SCAN+rVV10", "program": "dft", "energy_above_hull_meV_per_atom": 160, "magnetic_order": "none"}, "notes_on_the_results": {"notes": ["Holes, whose edge lies at the zone-boundary point k = (0, 1, 0.5): 0.22 mₑ along c, 210 normal to the bc plane and 230 along b, with a harmonic mean of 0.67. Their density-of-states mass, with all bands and valleys, is 4.66 mₑ. At the edge's own wavevector, the next band lies 0.01 eV lower. Among the states within 0.1 eV of the edge, that vertical distance falls to zero.", "The gap of these bands, 0.74 eV, is well under HSE06's, 1.25, so a light band's mass is probably too light.", "The remaining notes are on the crystal's structure and ground state.", "Spin–orbit coupling narrows the gap in r²SCAN+rVV10 little, if at all. In our tests on such compounds of Pb, Bi or Po, that gap was typically 20 to 30% narrower than HSE06's, which may itself be too wide."], "on_the_method": {"known_error": "We have no test on bands as narrow as its electrons', whose masses depend strongly on the functional, and whose real carriers often hop as small polarons."}}, "run_times": {"this_property": ["r²SCAN+rVV10 single point with band energies, 7 runs (58 atoms, 40 k-points): from 15 s (bands at 2 k-points) to 76 s (bands at 320 k-points) on 16 vCPUs (AMD EPYC), summing to 5.9 min.", "BoltzTraP2, band interpolation and Boltzmann transport (58 atoms, 4 bands, 658 irreducible k-points): 11 s on 4 vCPUs (Intel Xeon).", "Together these used 96 vCPU-minutes."]}}